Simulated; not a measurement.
{"formula": "MnAl2WO8", "space_group": "Cmmm", "property": "electronic permittivity and Born charges", "method": {"name": "HSE06 perturbation theory, with the ions held, on the structure from r²SCAN+U (U = 1.7 eV on Mn and 3 eV on W), in its magnetic order and averaged over that order's domains", "program": "dft", "known_error": "In our tests of HSE06 on 15 magnetic insulators, beside four in which it gave no value or didn't finish, the electronic permittivity was typically 6% from the measured one, and no crystal's mean error was much over 10%, except in two compounds of Eu, whose values were 20 and 51% too high."}, "notes": ["The indices and the reflectance, at normal incidence, hold well below the gap and above the vibrations, and the polarisability is by Clausius and Mossotti's relation. A single permittivity is a mean over directions, and the single index and the reflectance follow from the mean electronic permittivity. The principal indices are listed lowest first, and the birefringence is their spread.", "Tensors have x along a and y in the plane of a and b, and a Born tensor is that of the atom at its site's listed position, with a row for each direction of the field. An element's sites are numbered in the structure's order.", "The structure's stability wasn't tested in HSE06.", "The values leave out spin–orbit coupling.", "The remaining notes are on the crystal's structure and ground state.", "In our tests on oxides, the gap in r²SCAN with a U missed measured ones by 0.5 eV on average, and was about as often too wide as too narrow.", "r²SCAN+U can choose the wrong magnetic order, or give one to a crystal that really has none."], "caution": "Some of these results are doubtful; see the notes after them.", "values": {"electronic_permittivity": 5.05, "refractive_index": 2.25, "principal_refractive_indices": [1.977, 2.298, 2.44], "birefringence": 0.463, "reflectance_below_the_gap": 0.147, "electronic_polarisability_Å3_per_formula_unit": 15.8, "electronic_permittivity_tensor": [[5.28, 0, 0], [0, 3.91, 0], [0, 0, 5.95]], "born_charges_e": [{"site": "Mn", "mean": 4.21, "tensor": [[4.61, 0, 0], [0, 1.86, 0], [0, 0, 6.15]]}, {"site": "Al", "mean": 3.87, "tensor": [[4.44, 0, 0], [0, 4.14, 0], [0, 0, 3.05]]}, {"site": "W", "mean": 7.68, "tensor": [[7.3, 0, 0], [0, 4.86, 0], [0, 0, 10.89]]}, {"site": "O1", "mean": -2.36, "tensor": [[-3.97, 0, 0], [0, -1.25, 0], [0, 0, -1.86]]}, {"site": "O2", "mean": -2.55, "tensor": [[-4.33, 0, 0], [0, -1.37, 0], [0, 0, -1.95]]}, {"site": "O3", "mean": -2.45, "tensor": [[-1.04, 0, 0], [0, -2.44, 0.42], [0, 0.35, -3.88]]}]}, "structure": {"cell": {"a": 6.216, "b": 6.459, "c": 5.751}, "sites": [["Mn", "2a", 0, 0, 0], ["Al", "4l", 0, 0.5, 0.2413], ["W", "2d", 0, 0, 0.5], ["O", "4g", 0.3021, 0, 0], ["O", "4h", 0.3081, 0, 0.5], ["O", "8n", 0, 0.1958, 0.2522]], "relaxed_in": "r²SCAN+U (U = 1.7 eV on Mn and 3 eV on W)", "starting_structure": "a calculated one from the Alexandria database"}, "ground_state": {"method": "r²SCAN+U", "program": "dft", "energy_above_hull_meV_per_atom": 35, "magnetic_order": "antiferromagnetic"}, "notes_on_the_results": {"notes": ["Where the gap without exact exchange is narrow or closed, as it is here, HSE06's electronic permittivity can be far off."]}, "run_times": {"this_property": ["HSE06 single point (24 atoms, 32 k-points, spin-polarised): 73 s on 16 vCPUs (Intel Xeon).", "HSE06 DFPT permittivity and Born charges with their ground state (24 atoms, 32 k-points, spin-polarised): 32 min on 32 vCPUs (Intel Xeon).", "Together these used 18 vCPU-hours."]}}